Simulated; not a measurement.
{"formula": "Cu2Se", "space_group": "P42_12", "property": "Bader charges", "method": {"name": "r²SCAN, with Bader's analysis of the density", "program": "our DFT code", "known_error": "In our tests on over 100 crystals, our DFT code's and VASP's mean charges of an element differed by 0.01 e in the median, and by about 0.3 e at most, in perchlorates, where our DFT code's match a calculation with all the electrons."}, "notes": ["A Bader charge is not an oxidation state: in a salt it's usually smaller, and in an alloy it also counts how the atoms share the space.", "Our own script averages the atoms' charges, and gives any maximum of the density on a bond between two like atoms of a non-metal or metalloid to those atoms.", "Electrons between the atoms, as in an electride, count as an atom's unless the density has a maximum there.", "The remaining notes are on the crystal's structure and ground state.", "r²SCAN puts Cu's and Ag's filled d levels too high, so such a compound's gap is typically 0.6 to 1.1 eV too narrow, and can close."], "structure": {"cell": {"a": 4.944, "c": 4.665}, "sites": [["Cu", "4e", 0.1848, 0.1848, 0], ["Se", "2c", 0, 0.5, 0.3171]], "relaxed_in": "r²SCAN", "starting_structure": "a calculated one from the Open Quantum Materials Database"}, "values": {"mean_charges_e": {"Cu": 0.26, "Se": -0.51}, "mean_basin_volumes_Å3": {"Cu": 14.8, "Se": 27.4}}, "ground_state": {"method": "r²SCAN", "program": "our DFT code", "energy_above_hull_meV_per_atom": 39, "magnetic_order": "none"}, "notes_on_the_results": {"notes": ["The remaining notes are on the crystal's structure and ground state.", "The crystal's relaxation began in space group P2_1 with 6 atoms in the primitive cell, and ended within 0.03 Å of the higher symmetry of space group P42_12."]}, "run_times": {"this_property": ["Our DFT code, r²SCAN single point with Bader charges (6 atoms, 768 k-points): 17 s on 4 vCPUs (AMD EPYC)."]}}